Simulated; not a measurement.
{"formula": "Ti3V2Zn", "space_group": "P4/mmm", "property": "magnetic ground state among collinear orders", "method": {"name": "r²SCAN", "program": "dft", "known_error": "On metals of V to Ni other than oxides and halides in our tests, it told rightly whether a magnet has a net moment or is an antiferromagnet in 82 of 96, made strong magnets' net moments 14% too large on average, and gave moments to 13 of 22 that have no magnetic order. Its competing phases and elements may have used any of our builds. Put on one zero, their energies agreed within 0.13 meV per atom in nine of ten, but about one magnetic run in fifty ended in another state."}, "notes": ["The moments are spins alone, and a site's is that within a sphere whose radius is about 0.4 of its atom's shortest bond.", "Plain r²SCAN's moments in the antiferromagnetic metals that we tested were about right where the measured ones are large, but 1 to 2 μB too high where those are about 2 μB or less. Plain r²SCAN also gives moments, small or large, to many metals that have no magnetic order.", "r²SCAN's large moments on V made several metals' volumes over 5% too large in our tests."], "caution": "Some of these results are doubtful; see the notes after them.", "values": {"magnetic_order": "antiferromagnetic", "kind_of_order_is_decided_in_this_method": true, "net_moment_μB_per_formula_unit": 0.0, "site_moments_μB": {"V": [2.12, -2.12]}, "list_of_orders": [{"order": "the ground state's order (spins opposed in all of the V–V pairs at 3.19 Å and all at 6.18 Å)", "energy_meV_per_magnetic_atom": -148}, {"order": "spins opposed in all of the V–V pairs at 3.19 Å and none at 6.18 Å", "energy_meV_per_magnetic_atom": -148}, {"order": "spins opposed in 4/5 of the V–V pairs at 3.19 Å and none at 6.18 Å", "energy_meV_per_magnetic_atom": -104}, {"order": "spins opposed in 4/5 of the V–V pairs at 3.19 Å and all at 6.18 Å", "energy_meV_per_magnetic_atom": -101}, {"order": "parallel spins", "energy_meV_per_magnetic_atom": 0}]}, "structure": {"cell": {"a": 3.171, "c": 9.484}, "sites": [["Ti", "1a", 0, 0, 0], ["Ti", "2g", 0, 0, 0.3363], ["V", "2h", 0.5, 0.5, 0.1674], ["Zn", "1d", 0.5, 0.5, 0.5]], "relaxed_in": "r²SCAN", "starting_structure": "a calculated one from the Alexandria database"}, "ground_state": {"method": "r²SCAN", "program": "dft", "energy_above_hull_meV_per_atom": 0}, "notes_on_the_results": {"notes": ["By their coarse meshes of k-points, the list's energies can be several meV off.", "Spins are opposed in all of the V–V pairs at 3.17 Å and in none at 4.49 Å.", "This is the lowest state found from 13 collinear starts. The list's distances and energies, per V, are from rougher runs with fewer k-points, on the structure relaxed from parallel spins. With the two compared states relaxed and with the full k-points, this state lies 173 meV per V below parallel spins. The list leaves out further states, from −52 up."]}}